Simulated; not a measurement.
{"formula": "Pt4Au", "space_group": "Immm", "property": "relaxed structure and formation energy", "method": {"name": "r²SCAN", "program": "our DFT code", "known_error": "On alloys and other crystals with few anions or none in our tests, it missed measured formation enthalpies by 0.05 eV per atom and volumes by 1.5% on average. Its competing phases and elements may have used any of our builds. Put on one zero, their energies agreed within 0.13 meV per atom in nine of ten, but about one magnetic run in fifty ended in another state."}, "notes": ["A learned potential took the relaxation's first steps, and DFT finished it. No distortion of lower symmetry was looked for, except any that an order of spins or orbitals brings, so the crystal may be unstable against one.", "The hull is built from a list of measured and predicted phases of these elements, in the same method. Most of those were relaxed by a learned potential and then loosely by DFT, which in a few left the potential's cell as it was.", "In our tests the cohesive energies of 22 transition metals missed by 0.4 eV per atom on average, and a compound carries its elements' errors in proportion.", "The states at the Fermi level are averaged over about 0.1 eV.", "A label such as Pt1 counts that element's sites, in the structure's order.", "The formation energy is relative to fcc Pt and fcc Au."], "caution": "Some of these results are doubtful; see the notes after them.", "values": {"formation_energy_eV_per_atom": 0.044, "energy_above_hull_meV_per_atom": 44, "cohesive_energy_eV_per_atom": 5.19, "band_gap_eV": 0.0, "states_at_fermi_level_per_eV_per_atom": 1.48, "unenhanced_sommerfeld_coefficient_mJ_per_K2_per_mol_of_atoms": 3.49, "density_g_per_cm3": 20.68, "volume_Å3_per_atom": 15.7, "magnetic_order": "none", "formation_energy_with_spin_orbit_eV_per_atom": 0.031, "band_gap_with_spin_orbit_eV": 0.0, "states_at_fermi_level_with_spin_orbit_per_eV_per_atom": 1.2, "dimensions_of_bonding": 3, "is_polar": false, "nearest_neighbours_Å": {"Pt–Pt": 2.76, "Au–Au": 2.82}, "neighbours": {"Pt1": "11 Pt at 2.76 to 2.82 Å and 1 Au at 2.85 Å [cuboctahedron]", "Pt2": "8 Pt at 2.76 to 2.89 Å and 4 Au at 2.82 Å [cuboctahedron]", "Au": "2 Au at 2.82 Å and 10 Pt (8 at 2.82 and 2 at 2.85 Å) [cuboctahedron]"}, "lowest_mixture_of_other_formulas": [{"formula": "Pt", "share_of_atoms": 0.8}, {"formula": "Au", "share_of_atoms": 0.2}], "energy_above_that_mixture_meV_per_atom": 44}, "structure": {"cell": {"a": 2.817, "b": 3.948, "c": 14.116}, "sites": [["Pt", "4i", 0, 0, 0.2019], ["Pt", "4i", 0, 0, 0.3976], ["Au", "2a", 0, 0, 0]], "relaxed_in": "r²SCAN", "before_relaxation": {"source": "a calculated one from the Alexandria database", "space_group": "Immm", "cell": {"a": 2.827, "b": 4.017, "c": 14.2}, "sites": [["Pt", "4i", 0, 0, 0.2019], ["Pt", "4i", 0, 0, 0.3975], ["Au", "2a", 0, 0, 0]]}}, "notes_on_the_results": {"notes": ["The values with spin–orbit coupling rest on a further run, with no atom moved. All the others leave it out. In our tests on six compounds, our DFT code and VASP differed by 0.01 eV per atom on average in the coupling's effect on the formation energy. The coupling's change in the states at the Fermi level is only rough, above all near a band's edge, since its tetrahedra aren't corrected for the bands' curvature.", "Another structure of this formula, one built by analogy with a form of Pt₄Ag, in space group R-3m, lies 18 meV per atom below the crystal. That structure has a formation energy of 0.025 eV per atom and 15.7 Å³ per atom, and is listed with 5 atoms in its primitive cell. On its own mesh of k-points, that structure's gap is zero in r²SCAN.", "Weak moments appear on a coarse mesh of k-points, but not on the finest.", "Spin–orbit coupling's change in the states at the Fermi level is so large that it may come from a sharp peak in the density of states, and is then unreliable.", "Spin–orbit coupling's change in the crystal's energy is from a second pair of runs, with it and without it, on a k-mesh about twice as fine as usual for those. On the usual one, the run without it missed the ground state's energy by 22 meV per atom, and on the finer one by 1. The coupling's change in the formation energy differs by 9 meV per atom between the two meshes, and no finer one was tried. Its other changes are from the first pair."]}, "run_times": {"relaxation_and_ground_state": ["The learned potential PET-MAD, first guess at the structure, which DFT may not use (5 atoms): 9 s on 4 vCPUs (AMD EPYC).", "Our DFT code, r²SCAN single point, 23 runs: from 8 s (5 atoms, 120 k-points, spin-polarised) to 97 s (10 atoms, 240 k-points, spin-polarised, light settings) on 4 vCPUs, summing to 11 min.", "Our DFT code, r²SCAN single point, 3 runs (10 atoms, spin-polarised, light settings): from 6 s (200 k-points) to 16 s (240 k-points) on 16 vCPUs (AMD EPYC), summing to 34 s.", "Our DFT code, r²SCAN relaxation (5 atoms, 480 k-points, spin-polarised, 6 steps): 4 s on one H100 GPU.", "Our DFT code, r²SCAN relaxation, 2 runs (5 atoms): 37 s (480 k-points, spin-polarised, 6 steps) and 37 s (1,200 k-points, 5 steps) on 4 vCPUs.", "Our DFT code, r²SCAN single point with band energies (5 atoms, 560 k-points, bands at 420 k-points): 27 s on 4 vCPUs (Intel Xeon 6975P-C).", "Our DFT code, r²SCAN single point with density of states (5 atoms, 200 k-points, 1,600-point k-mesh for the density of states): 24 s on 4 vCPUs (Intel Xeon Platinum 8223CL).", "Our DFT code, r²SCAN+SOC single point with density of states (5 atoms, 200 k-points, 1,600-point k-mesh for the density of states): 42 s on 4 vCPUs (Intel Xeon 6975P-C).", "Our DFT code, r²SCAN single point with density of states (5 atoms, 1,600 k-points): 29 s on 4 vCPUs (Intel Xeon).", "Our DFT code, r²SCAN+SOC single point with density of states (5 atoms, 1,600 k-points): 5.2 min on 4 vCPUs (Intel Xeon).", "Together these used 89 vCPU-minutes and 4 s of an H100."]}}